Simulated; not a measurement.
{"formula": "BiO(NO3)", "space_group": "Pcca", "property": "electric field gradients and quadrupole couplings", "method": {"name": "r²SCAN+rVV10", "program": "dft", "known_error": "In our tests on 74 crystals, 83 quadrupole couplings of various elements lay typically 10% from the measured ones, and within 25% four times in five, though small ones can be far off."}, "notes": ["The gradients are for atoms at rest. Vzz is the tensor's principal value of largest size. A coupling is the size of eQVzz/h, for the isotope's tabulated quadrupole moment Q (Stone, IAEA, INDC(NDS)-0833, 2021, and for Bi arXiv:2503.19488). A site's number counts its element's sites in the structure's order. The gradients are calculated with harder PAW data than usual, which can change the gradients at elements other than Bi by about a tenth.", "Spin–orbit coupling is left out, which can move the gradients at and beside Bi. In our tests it moved some heavy elements' by next to nothing, and Bi's in Bi₂Se₃ by over half.", "The remaining notes are on the crystal's structure and ground state.", "Without spin–orbit coupling, a wide gap in r²SCAN+rVV10 of an oxide of Bi is typically within about 10% of the measured edge of absorption.", "With spin–orbit coupling a gap in r²SCAN+rVV10 is usually too narrow, so it needn't be nearer the real one than the gap without."], "values": {"sites": {"Bi": {"Vzz_1e21_V_per_m2": 13.6, "asymmetry": 0.2, "Vzz_axis": "at 89° to its shortest bond (to O)", "isotope": "209Bi", "quadrupole_coupling_size_MHz": 139, "highest_NQR_line_MHz": 23.1}, "N": {"Vzz_1e21_V_per_m2": 1.28, "asymmetry": 0.52, "isotope": "14N", "quadrupole_coupling_size_MHz": 0.631, "highest_NQR_line_MHz": 0.554}, "O1": {"Vzz_1e21_V_per_m2": -22.8, "asymmetry": 0.57, "isotope": "17O", "quadrupole_coupling_size_MHz": 14.1, "highest_NQR_line_MHz": 4.01}, "O2": {"Vzz_1e21_V_per_m2": -1.31, "asymmetry": 0.09, "isotope": "17O", "quadrupole_coupling_size_MHz": 0.811, "highest_NQR_line_MHz": 0.243}, "O3": {"Vzz_1e21_V_per_m2": 22.1, "asymmetry": 0.78, "isotope": "17O", "quadrupole_coupling_size_MHz": 13.7, "highest_NQR_line_MHz": 3.76}}}, "structure": {"cell": {"a": 5.63, "b": 9.223, "c": 5.646}, "sites": [["Bi", "4c", 0, 0.1321, 0.25], ["N", "4c", 0, 0.6366, 0.25], ["O", "4c", 0, 0.5067, 0.25], ["O", "4d", 0.25, 0, 0.0141], ["O", "8f", 0.1351, 0.2896, 0.8878]], "relaxed_in": "r²SCAN+rVV10", "starting_structure": "a guess, made by putting other elements into another crystal's structure, and relaxing or resizing it with learned potentials"}, "ground_state": {"method": "r²SCAN+rVV10", "program": "dft", "energy_above_hull_meV_per_atom": 0, "magnetic_order": "none"}, "notes_on_the_results": {"notes": ["By Löwdin's projections, Bi's p orbital along the axis of Vzz holds 0.50 electrons, and the two across it 0.52 each on average. These counts move charge from anions to cations, so they compare only between sites with like neighbours, and to about 0.03 electron. In our tests an imbalance of under 0.2 electron followed the gradient poorly."]}, "run_times": {"this_property": ["r²SCAN+rVV10 single point with electric field gradients (24 atoms, 150 k-points, 800 eV cutoff): 24 s on 16 vCPUs (AMD EPYC).", "r²SCAN+rVV10 single point (24 atoms, 150 k-points): 14 s on 16 vCPUs (AMD EPYC).", "Together these used 10 vCPU-minutes."]}}